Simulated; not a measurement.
{"material": "amorphous Sb₂₀Ag₁₅Ge₁₅Se₅₀", "nominal_atomic_percent": {"Ag": 15.0, "Ge": 15.0, "Sb": 20.0, "Se": 50.0}, "how_its_cells_were_made": "The learned potential PET-MAD-S 1.6 cooled 6 melts of about 100 atoms (starting temperature 1100 to 1200 K) at 8.6 to 9.4 K/ps, under 1 GPa and with its pressure corrected to DFT's, to 45% of their starting temperature, and then to 300 K in a few ps. VASP, in r²SCAN+rVV10 without spin, then relaxed each glass's atoms and volume at 0 K. The melts were cooled under a load, which was chosen to bring six trial glasses near their measured densities. So fast a quench leaves more disorder than a real glass has, and the composition may really crystallise or unmix.", "cells": 6, "density": {"method": "The volume that VASP's r²SCAN+rVV10 gave after the learned potential's quench.", "known_error": "It was about 4% under the measured density in 32 chalcogenide glasses and films.", "g_per_cm3": 5.64}, "thermal_conductivity": {"method": "Calculated by the harmonic theory of Allen and Feldman, in r²SCAN+rVV10 without spin, by our plane-wave PAW DFT code. That relaxed each cell's atoms again at its volume, to 0.003 eV/Å, and found its force constants by perturbation theory, at 420 eV and Γ. They were interpolated to 4×4×4 wavevectors, with the long-ranged forces of the Born charges. Those forces are left out in cell 6, where the filled and empty levels at that k-point, which may be a defect's, lie within 0.5 eV, and the levels there are smeared by 0.05 eV. A mode's diffusivity sums its couplings to the others by the heat flux, and we gave that sum's delta function a Gaussian's standard deviation of 0.34 to 0.37 meV, which is four spacings of the lower half of the modes. The modes have Bose–Einstein statistics, and the structure is frozen at every temperature. Anharmonicity, the long free paths of sound waves, any electrons' heat and a film's interfaces are left out.", "known_error": "It usually reads low, and it failed its check on changes. For about 35 chalcogenide glasses and films at room temperature, it gave a median of about 0.75 of the measured value, and 0.6 to 1.15 for eight in ten. Most bulk selenides read about 0.7, as did Ge₂Sb₂Te₅, the best-measured film, while one laboratory's films and two Te-rich glasses mostly read high. It followed the changes among bulk Ge–Ga–Se glasses, but among like tellurides it did worse than assuming none. Other temperatures are unchecked, and many such glasses soften or crystallise below 600 K.", "numerical_tests": "In tests on about ten chalcogenide cells, another k-point moved the value at 300 K by up to 4%, and the recommended 500 eV by about 1% at most. Leaving out the Born charges' forces lowered it by 2 to 6%. VASP's force constants, with our own sum, gave 7% more in one cell. Twice the atoms moved GeSe₂'s by −1 ± 3%.", "at_300_k_w_per_m_k": 0.182, "its_standard_error_over_the_cells": 0.004, "by_cell_at_300_k_w_per_m_k": {"1": 0.167, "2": 0.189, "3": 0.195, "4": 0.181, "5": 0.175, "6": 0.183}, "thermal_diffusivity_at_300_k_mm2_per_s": 0.122, "by_temperature_w_per_m_k": {"100 K": 0.164, "150 K": 0.174, "200 K": 0.178, "250 K": 0.18, "300 K": 0.182, "400 K": 0.183, "500 K": 0.183, "600 K": 0.184}}, "minimum_thermal_conductivity": {"method": "Cahill and Pohl's formula, for comparison, with the speeds of sound from Voigt's averages of VASP's r²SCAN+rVV10 elastic constants. For those a learned potential proposed how the ions follow a strain.", "known_error": "It reads high. For about 35 chalcogenides, the value at 300 K was a median 1.3 times the measured one, and 1.1 to 2.1 for eight in ten. Such cells' Young's moduli average about 14% under the measured ones, so the speeds are probably a little low.", "longitudinal_and_transverse_speeds_km_per_s": [2.66, 1.37], "at_300_k_w_per_m_k": 0.33, "at_high_temperature_w_per_m_k": 0.34}, "thermodynamics": {"method": "Our harmonic sums over the same r²SCAN+rVV10 modes of our DFT code, at constant volume.", "known_error": "They weren't checked against measurements. They leave out anharmonicity, expansion, the glass transition and the configurational entropy.", "heat_capacity_j_per_g_k": {"100 K": 0.208, "150 K": 0.239, "200 K": 0.253, "250 K": 0.26, "300 K": 0.264, "400 K": 0.269, "500 K": 0.271, "600 K": 0.272}, "vibrational_entropy_at_300_k_j_per_k_and_mole_of_atoms": 44.5, "zero_point_energy_mev_per_atom": 22.5}, "vibrations": {"method": "Our sums over the same harmonic r²SCAN+rVV10 modes and Allen–Feldman diffusivities of our DFT code, with the cells pooled. A participation ratio is 1 where all atoms share a mode's energy equally.", "known_error": "They weren't checked against measurements. In four cells of various glasses, VASP's wavenumbers agreed within about 5 cm⁻¹ (root mean square). So small a cell describes the lowest band poorly, and overstates a localised mode's participation ratio.", "columns": ["per cent of the modes", "their mean diffusivity in mm²/s", "per cent of the conductivity at 300 K", "their mean participation ratio at Γ", "per cent of the infrared intensity at Γ, by the Born charges of cells 1, 2, 3, 4 and 5"], "by_wavenumber_per_cm": {"0 to 20": [2.6, 0.396, 8.7, 0.19, 0.2], "20 to 40": [10.2, 0.246, 21.3, 0.34, 2.1], "40 to 60": [12.5, 0.206, 21.8, 0.45, 3.4], "60 to 80": [11.7, 0.166, 16.4, 0.46, 4.9], "80 to 100": [10.0, 0.131, 11.0, 0.41, 6.6], "100 to 120": [8.1, 0.091, 6.2, 0.32, 7.8], "120 to 140": [6.5, 0.06, 3.2, 0.23, 7.5], "140 to 160": [7.1, 0.052, 3.0, 0.2, 11.2], "160 to 180": [6.4, 0.047, 2.4, 0.18, 13.4], "180 to 200": [7.4, 0.049, 2.9, 0.19, 13.3], "200 to 220": [6.7, 0.037, 1.9, 0.15, 10.0], "220 to 240": [4.3, 0.021, 0.7, 0.09, 6.7], "240 to 260": [2.6, 0.011, 0.2, 0.06, 4.6], "260 to 280": [2.3, 0.01, 0.2, 0.05, 4.9], "280 to 300": [1.5, 0.006, 0.1, 0.04, 3.3]}}, "dielectric_response": {"method": "Perturbation theory in r²SCAN+rVV10 by our DFT code, on one shifted k-point, with the ions' part from the harmonic modes at Γ. One soft mode can dominate that part in a cell, so these are medians over cells 1, 2, 3, 4 and 5.", "known_error": "These weren't checked against measurements, and defect levels in a quenched cell's gap can inflate them. In 99 chalcogenide cells the electronic constant was a median 6% above that of a method in VASP, and the static one 9%. In cells 1, 2, 3, 4 and 5, the program warned that the k-points may be too few for this response.", "electronic_dielectric_constant": 12.9, "static_dielectric_constant": 26.0, "mean_born_charges_e": {"Ag": 1.13, "Ge": 2.32, "Sb": 2.72, "Se": -2.12}}, "run_times": ["r²SCAN+rVV10 relaxation, perturbation theory with a field and Allen–Feldman sums in our DFT code, 5 runs (98 to 102 atoms): 3,195 to 3,883 s each on 16 vCPUs (AMD EPYC, Intel Xeon).", "r²SCAN+rVV10 relaxation, perturbation theory and Allen–Feldman sums in our DFT code (102 atoms): 4,307 s on 16 vCPUs (AMD EPYC)."]}